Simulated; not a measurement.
{"formula": "Ir4Zn3Ga", "space_group": "I4/mmm", "property": "electric field gradients and quadrupole couplings", "method": {"name": "r²SCAN", "program": "dft", "known_error": "These runs use's own PAW data, which differ from the ground state's."}, "notes": ["The gradients are for atoms at rest. Vzz is the tensor's principal value of largest size. A coupling is the size of eQVzz/h, for the isotope's tabulated quadrupole moment Q (Stone, IAEA, INDC(NDS)-0833, 2021). A site's number counts its element's sites in the structure's order.", "Spin–orbit coupling is left out, which can move the gradients at and beside Ir. In our tests it moved some heavy elements' by next to nothing, and Bi's in Bi₂Se₃ by over half."], "caution": "Some of these results are doubtful; see the notes after them.", "structure": {"cell": {"a": 4.251, "c": 12.018}, "sites": [["Ir", "8g", 0, 0.5, 0.1241], ["Zn", "2a", 0, 0, 0], ["Zn", "4e", 0, 0, 0.2483], ["Ga", "2b", 0, 0, 0.5]], "relaxed_in": "r²SCAN", "starting_structure": "a calculated one from the Alexandria database"}, "values": {"sites": {"Ir": {"Vzz_1e21_V_per_m2": 2.08, "asymmetry": 0.94, "Vzz_axis": "at right angles to c", "isotope": "191Ir", "quadrupole_coupling_size_MHz": 41.0, "highest_NQR_line_MHz": 23.3}, "Zn1": {"Vzz_1e21_V_per_m2": -0.81, "asymmetry": 0.0, "isotope": "67Zn", "quadrupole_coupling_size_MHz": 2.38, "highest_NQR_line_MHz": 0.715}, "Zn2": {"Vzz_1e21_V_per_m2": 0.4, "asymmetry": 0.0, "isotope": "67Zn", "quadrupole_coupling_size_MHz": 1.19, "highest_NQR_line_MHz": 0.356}, "Ga": {"Vzz_1e21_V_per_m2": 0.05, "asymmetry": 0.0, "isotope": "69Ga", "quadrupole_coupling_size_MHz": 0.216, "highest_NQR_line_MHz": 0.108}}}, "ground_state": {"method": "r²SCAN", "program": "dft", "energy_above_hull_meV_per_atom": 24, "magnetic_order": "none"}, "notes_on_the_results": {"notes": ["By Löwdin's projections in the DFT code, Ir's d orbitals hold 8.37 electrons, and dxy + dx²−y² − (dxz + dyz)/2 − dz² is +0.05, with z along the axis of Vzz. These counts move charge from anions to cations, so they compare only between sites with like neighbours, and to about 0.03 electron. A positive imbalance makes Vzz more positive, but uneven p orbitals, which aren't counted, often outweigh it.", "The gradient at Ir is less sure than the known error says.", "At Zn1, Zn2 and Ga, a coarser mesh of k-points may change the gradient by up to a quarter, or by 0.04 × 10²¹ V/m² where it is small.", "Where the asymmetry is near 1, Vzz's sign and axis say little.", "The remaining notes are on the crystal's structure and ground state.", "Spin–orbit coupling takes the ground state's density of states at the Fermi level from 0.36 to 0.44 per eV per atom."]}, "run_times": {"this_property": ["r²SCAN single point with electric field gradients (8 atoms, 4,000 k-points): 2.2 min on 4 vCPUs (Intel Xeon).", "r²SCAN single point with electric field gradients on a coarser k-mesh as a check (8 atoms, 1,728 k-points): 43 s on 4 vCPUs (Intel Xeon).", "r²SCAN single point (8 atoms, 800 k-points): 28 s on 4 vCPUs (AMD EPYC).", "Together these used 13 vCPU-minutes."]}}